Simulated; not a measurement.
{"formula": "Ag3AsS4", "space_group": "Pmn2_1", "property": "core-level shift in X-ray photoemission", "of": {"line": "Ag 3d", "reference": "silver, in space group 225"}, "method": {"name": "r²SCAN without spin–orbit coupling, with a core electron taken out of one atom in a supercell of 32 atoms, and the valence electrons relaxed (ΔSCF). Our own script subtracts the reference crystal's result", "program": "VASP 6.6.1, with our DFT code and pydefect 0.10.1 for a charged supercell's images", "known_error": "In our tests on 31 lines of mostly covalent crystals with a gap and no oxygen or halogen, it missed the measured shifts by 0.3 eV on average, usually too high, and by about 0.9 in diamond, AlN and ZnS, while in ionic oxides most shifts were about 1 eV too high."}, "notes": ["The hole leaves the supercell charged. The screening part includes a correction of +0.31 eV for its periodic images, with the electrons' permittivity of 7.4 to 7.6 that our DFT code gives in r²SCAN.", "Counted from the valence band's top, as the known error's measurements of such crystals are too, a shift tells as much of that top as of the atom's charge. Counted from the Fermi level, as most spectra are, the line would lie higher by up to that top's real distance from the conduction band. The top is r²SCAN's, whose error differs between kinds of state, so a small shift between two crystals with unlike tops may be the functional's.", "The sites of Ag are numbered as the structure lists them, and a value without a site is the mean over its atoms.", "A positive shift is a higher binding energy than the reference's. The initial-state part is from the level's depth in the ground state, and the screening part is positive where the hole is screened less well than in the reference. Satellites, vibrations and surfaces are left out.", "The level's depth is from the crystal's own cell, and the screening part from two runs of the supercell with the same settings, with the hole and without. There the hole's atom is a species of its own, and the others may have softer PAW files.", "The reference was calculated at its measured structure.", "The remaining notes are on the crystal's structure and ground state.", "r²SCAN puts Cu's and Ag's filled d levels too high, so such a compound's gap is typically 0.6 to 1.1 eV too narrow, and can close."], "structure": {"cell": {"a": 7.818, "b": 6.987, "c": 6.613}, "sites": [["Ag", "2a", 0, 0.1499, 0], ["Ag", "4b", 0.2326, 0.3091, 0.4593], ["As", "2a", 0, 0.8141, 0.4786], ["S", "2a", 0, 0.1026, 0.6098], ["S", "2a", 0, 0.8133, 0.1478], ["S", "4b", 0.2293, 0.6589, 0.5833]], "relaxed_in": "r²SCAN", "starting_structure": "a measured one from the Crystallography Open Database"}, "values": {"binding_energy_from_the_valence_band_top_eV": 367.38, "binding_energy_shift_eV": -0.92, "initial_state_part_eV": -1.72, "screening_part_eV": 0.8, "binding_energy_from_the_valence_band_top_by_site_eV": {"Ag1": 367.39, "Ag2": 367.38}, "binding_energy_shift_by_site_eV": {"Ag1": -0.91, "Ag2": -0.92}, "initial_state_part_by_site_eV": {"Ag1": -1.73, "Ag2": -1.72}, "screening_part_by_site_eV": {"Ag1": 0.82, "Ag2": 0.79}, "counted_from": "the valence band's top", "reference_counted_from": "the Fermi level"}, "ground_state": {"method": "r²SCAN", "program": "our DFT code", "energy_above_hull_meV_per_atom": 0, "magnetic_order": "none"}, "run_times": {"this_property": ["Our DFT code, r²SCAN DFPT permittivity and Born charges with their ground state (16 atoms, 96 k-points, 1,440-point k-mesh for the field's response in a reduced basis): 12 min on 16 vCPUs (Intel Xeon).", "pydefect, image-charge correction: 2 s on 4 vCPUs (AMD EPYC).", "Its runs, timed or not, include those on its reference."]}}